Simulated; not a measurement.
{"formula": "C24H30Ho2O18P6", "space_group": "P-1", "property": "effective masses", "method": {"name": "r²SCAN+rVV10 without spin–orbit coupling or phonons, as the bare bands' conductivity masses, averaged over each edge's carriers at 300 K", "program": "Our DFT code and BoltzTraP2 26.3.1"}, "notes": ["A carrier's mass is the harmonic mean over directions.", "The distance to the next band is the least at one k-point, among the states within 0.1 eV of the edge.", "Real 4f levels, which are left out, can lie within the gap, and then take the place of a band edge.", "Values are capped at 50 mₑ. A heavier mass is only rough, and the interpolation's noise can make it far too light.", "Coordinates of k are in the reciprocal axes of the conventional cell.", "The remaining notes are on the crystal's structure and ground state.", "Ho is calculated as trivalent, with its 4f electrons held in the core, so their moment and levels are left out. Its PAW file is pslibrary's, regenerated with an added f projector that was set by agreement with VASP.", "The gap in r²SCAN+rVV10 is usually too narrow, but the 4f levels that are left out, above all Pr's and Tb's, can really lie inside a wide gap, and make the real one narrower still."], "caution": "Some of these results are doubtful; see the notes after them.", "values": {"electron_mass_mₑ": 3.2, "electron_masses_by_direction_mₑ": {"at 8° from a": 1.4, "at 18° from the normal to the ac plane": 4.1, "normal to the ab plane": "over 50"}, "electron_density_of_states_mass_mₑ": 4.1, "effective_density_of_conduction_states_at_300_K_per_cm3": 2.1e+20, "conduction_bottom_at": "zone-boundary point k = (0, 0.5, 0)", "distance_to_the_next_conduction_band_eV": 0.05, "hole_mass_mₑ": 5.4, "hole_masses_by_direction_mₑ": {"at 4° from b": 2.1, "along [10−1]": 24, "at 19° from [1−11]": 31}, "hole_density_of_states_mass_mₑ": 5.0, "effective_density_of_valence_states_at_300_K_per_cm3": 2.8e+20, "valence_top_at": "zone-boundary point k = (0.5, 0, 0)", "distance_to_the_next_valence_band_eV": 0.19}, "structure": {"cell": {"a": 8.88, "b": 9.276, "c": 12.012, "alpha": 67.93, "beta": 70.11, "gamma": 65.03}, "sites": [["Ho", "2i", 0.1601, 0.1994, 0.0061], ["H", "2i", 0.0364, 0.7506, 0.4955], ["H", "2i", 0.1015, 0.9355, 0.781], ["H", "2i", 0.0885, 0.8644, 0.6084], ["H", "2i", 0.1269, 0.3937, 0.316], ["H", "2i", 0.1696, 0.5385, 0.6972], ["H", "2i", 0.1821, 0.0794, 0.4355], ["H", "2i", 0.2465, 0.7406, 0.3051], ["H", "2i", 0.2926, 0.592, 0.2285], ["H", "2i", 0.3042, 0.2518, 0.6014], ["H", "2i", 0.3306, 0.8383, 0.9969], ["H", "2i", 0.3833, 0.4271, 0.7068], ["H", "2i", 0.3693, 0.956, 0.7034], ["H", "2i", 0.4153, 0.6584, 0.8953], ["H", "2i", 0.3983, 0.47, 0.4334], ["H", "2i", 0.42, 0.1842, 0.3158], ["C", "2i", 0.0195, 0.6405, 0.4979], ["C", "2i", 0.0718, 0.4407, 0.3966], ["C", "2i", 0.0929, 0.5831, 0.3932], ["C", "2i", 0.1899, 0.6753, 0.2804], ["C", "2i", 0.2214, 0.8369, 0.561], ["C", "2i", 0.2844, 0.5485, 0.704], ["C", "2i", 0.2736, 0.9585, 0.4646], ["C", "2i", 0.3387, 0.6806, 0.5989], ["C", "2i", 0.4379, 0.2268, 0.5567], ["C", "2i", 0.4442, 0.9289, 0.4051], ["C", "2i", 0.5008, 0.9381, 0.698], ["C", "2i", 0.5092, 0.6509, 0.5387], ["P", "2i", 0.056, 0.8292, 0.1767], ["P", "2i", 0.2397, 0.5809, 0.8518], ["P", "2i", 0.4871, 0.0647, 0.1548], ["O", "2i", 0.0171, 0.2557, 0.8662], ["O", "2i", 0.0891, 0.0547, 0.7444], ["O", "2i", 0.0993, 0.7474, 0.8596], ["O", "2i", 0.157, 0.9326, 0.0729], ["O", "2i", 0.1911, 0.4386, 0.9494], ["O", "2i", 0.3029, 0.1143, 0.1522], ["O", "2i", 0.3959, 0.0951, 0.8781], ["O", "2i", 0.4137, 0.5796, 0.8586], ["O", "2i", 0.4405, 0.7915, 0.9403]], "relaxed_in": "r²SCAN+rVV10", "starting_structure": "a measured one from the Crystallography Open Database"}, "ground_state": {"method": "r²SCAN+rVV10", "program": "our DFT code", "energy_above_hull_meV_per_atom": 85, "magnetic_order_without_4f_moments": "none"}, "notes_on_the_results": {"notes": ["Electrons, whose edge lies at the zone-boundary point k = (0, 0.5, 0): 1.45 mₑ at 8° from a, 4.12 at 18° from the normal to the ac plane and 530 normal to the ab plane, with a harmonic mean of 3.22. Their density-of-states mass, with all bands and valleys, is 4.13 mₑ. At the edge's own wavevector, the next band lies 0.22 eV higher. Among the states within 0.1 eV of the edge, that vertical distance falls to about 0.05 eV."], "on_the_method": {"known_error": "We have no test on bands as narrow as its electrons' and holes', whose masses depend strongly on the functional, and whose real carriers often hop as small polarons."}}, "run_times": {"this_property": ["Our DFT code, r²SCAN+rVV10 single point with band energies, 5 runs (80 atoms, 12 k-points): from 21 s (bands at 42 k-points) to 1.9 min (bands at 320 k-points) on 16 vCPUs (AMD EPYC), summing to 6.7 min.", "BoltzTraP2, band interpolation and Boltzmann transport (80 atoms, 7 bands, 424 irreducible k-points): 3 s on 4 vCPUs (AMD EPYC).", "Together these used 1.8 vCPU-hours."]}}